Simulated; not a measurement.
{"formula": "Tb3Ru4Al12", "space_group": "P6_3/mmc", "property": "magnetic ground state among collinear orders", "method": {"name": "r²SCAN", "program": "our DFT code", "known_error": "On metals with no moment on V to Ni or in an f shell in our tests, it told rightly whether a magnet has a net moment or is an antiferromagnet in 4 of 7, gave moments to 7 of 18 that have no magnetic order, and made weak magnets' moments several times too large. Its competing phases and elements may have used any of our builds. Put on one zero, their energies agreed within 0.13 meV per atom in nine of ten, but about one magnetic run in fifty ended in another state."}, "notes": ["The moments are spins alone, and a site's is that within a sphere whose radius is about 0.4 of its atom's shortest bond.", "A label such as Ru2 counts that element's sites, in the structure's order.", "The polarisation is averaged over about 0.1 eV.", "Tb is calculated as trivalent, with its 4f electrons held in the core, so their moment and levels are left out. Its PAW file is pslibrary's, regenerated with an added f projector that was set by agreement with VASP."], "caution": "Some of these results are doubtful; see the notes after them.", "values": {"magnetic_order_without_4f_moments": "ferromagnetic", "kind_of_order_is_decided_in_this_method": false, "net_moment_without_4f_moments_μB_per_formula_unit": 0.76, "magnetisation_without_4f_moments_T": 0.028, "site_moments_without_4f_moments_μB": {"Tb": 0.06, "Ru2": 0.05}, "spin_polarisation_at_fermi_level_percent_without_4f_moments": 3, "list_of_orders": [{"order": "parallel spins", "energy_meV_per_magnetic_atom": 0}, {"order": "no moments", "energy_meV_per_magnetic_atom": 3.9}]}, "structure": {"cell": {"a": 8.775, "c": 9.519}, "sites": [["Tb", "6h", 0.1933, 0.3866, 0.25], ["Ru", "2a", 0, 0, 0], ["Ru", "6g", 0.5, 0, 0], ["Al", "2b", 0, 0, 0.25], ["Al", "4f", "1/3", "2/3", 0.0084], ["Al", "6h", 0.5612, 0.1224, 0.25], ["Al", "12k", 0.1624, 0.3248, 0.5766]], "relaxed_in": "r²SCAN", "starting_structure": "a calculated one from the Materials Project"}, "measured": ["The measured magnetic order of its Tb atoms is antiferromagnetic (quoted by Ishihara et al., arXiv:2605.01447, 2026). The calculation holds the 4f electrons of Tb in the core, and so leaves out their moments.", "A real order can be non-collinear, or repeat over a longer distance than any of the few arrangements that are calculated."], "ground_state": {"method": "r²SCAN", "program": "our DFT code", "energy_above_hull_meV_per_atom": 0}, "notes_on_the_results": {"notes": ["By their coarse meshes of k-points, the list's energies can be several meV off.", "The magnetic order is undecided, since the lowest states are too close to rank with confidence. One of them has a net moment of 0.3 μB per formula unit, and the values are for another. DFT often gives a metal weak moments, outside its 4f shells, that the real one lacks, so this one's may not be real. In the real crystal, ordered 4f spins can induce such weak moments, and set their order.", "This is the lowest state found from six collinear starts. The list's distances and energies, per magnetic atom, are from rougher runs with fewer k-points, on the structure relaxed from parallel spins. With the full k-points, and relaxed only where that promised a gain, the best other state lies 6.1 meV per magnetic atom higher. The atoms that count as magnetic here are all of the Tb and 3/4 of the Ru."]}}